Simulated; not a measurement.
{"material": "amorphous Pb₄₀Bi₃₅Ga₂₅ oxide", "nominal_atomic_percent": {"Bi": 15.22, "Ga": 10.87, "O": 56.52, "Pb": 17.39}, "how_its_cells_were_made": "The learned potential PET-MAD-S 1.6 cooled 6 melts of about 100 atoms (starting temperature 3800 to 4300 K) at 84 to 96 K/ps, with its pressure corrected to DFT's, to 45% of their starting temperature, and then to 300 K in a few ps. VASP, in r²SCAN+rVV10 without spin, then relaxed each glass's atoms and volume at 0 K. Springs kept the hot anions from pairing. So fast a quench leaves more disorder than a real glass has, and the composition may really crystallise or unmix.", "cell": "Number 3 of 6. One cell's values scatter about the glass's.", "atoms_in_the_cell": {"Bi": 15, "Ga": 11, "O": 56, "Pb": 17}, "structure": {"method": "A learned potential's quench, last relaxed in r²SCAN+rVV10 by our DFT code.", "cubic_cell_side_angstrom": 12.215, "positions_angstrom": {"Bi": [[3.7, 5.29, 4.17], [10.42, 0.81, 6.82], [8.02, 7.13, 5.83], [2.71, 4.07, 8.74], [7.88, 8.44, 2.41], [11.16, 6.08, 9.94], [1.95, 10.4, 9.68], [4.48, 9.16, 6.92], [1.61, 4.51, 0.09], [9.82, 5.79, 1.0], [11.67, 2.58, 9.87], [8.28, 2.82, 11.99], [5.5, 6.24, 9.06], [0.72, 3.02, 5.35], [2.66, 0.99, 11.56]], "Ga": [[3.64, 1.48, 4.93], [5.44, 2.88, 10.82], [7.37, 4.91, 3.78], [4.73, 8.57, 3.53], [9.77, 10.72, 4.72], [1.74, 7.14, 8.67], [10.52, 7.77, 4.09], [10.56, 11.99, 10.41], [3.36, 7.56, 11.22], [2.39, 2.21, 2.63], [8.14, 1.46, 9.08]], "O": [[7.16, 2.71, 10.06], [5.62, 7.97, 2.03], [8.66, 9.55, 0.37], [5.74, 4.67, 2.92], [7.85, 6.84, 0.86], [2.36, 2.0, 6.1], [10.27, 11.79, 0.13], [11.94, 5.3, 11.69], [9.55, 1.46, 10.32], [9.72, 1.77, 1.84], [5.86, 8.08, 7.97], [3.13, 11.55, 0.63], [5.26, 1.0, 5.5], [9.0, 4.67, 11.5], [4.58, 1.27, 10.78], [7.49, 6.83, 3.81], [5.77, 10.87, 6.87], [7.42, 2.82, 4.2], [8.71, 2.08, 7.43], [9.19, 8.97, 4.66], [6.15, 3.41, 0.26], [0.08, 7.92, 4.49], [10.01, 7.73, 2.33], [8.7, 4.49, 2.54], [8.49, 11.58, 5.82], [1.73, 4.86, 5.04], [3.67, 10.83, 8.62], [1.39, 7.79, 6.98], [2.74, 8.4, 9.67], [12.2, 0.68, 10.49], [2.85, 0.59, 3.47], [0.76, 10.35, 8.01], [2.9, 2.39, 0.91], [3.72, 3.01, 3.73], [5.15, 7.3, 10.83], [9.86, 11.32, 2.95], [3.11, 8.52, 0.54], [7.31, 5.08, 5.68], [0.73, 2.6, 3.26], [2.96, 5.46, 2.22], [10.78, 10.15, 10.33], [0.98, 5.39, 8.75], [1.71, 3.19, 10.53], [3.5, 6.12, 8.34], [4.34, 10.26, 2.82], [3.19, 7.64, 3.9], [11.32, 10.86, 5.68], [4.53, 4.18, 9.93], [5.68, 8.87, 5.06], [10.0, 11.82, 8.47], [2.58, 5.92, 11.21], [11.85, 2.11, 7.87], [9.93, 6.43, 5.24], [7.05, 0.01, 8.92], [10.11, 7.34, 11.44], [0.13, 7.78, 9.61]], "Pb": [[7.88, 10.5, 7.84], [4.89, 0.44, 8.19], [4.84, 9.96, 0.62], [11.05, 9.31, 8.32], [0.11, 6.22, 6.1], [1.09, 9.74, 5.71], [6.38, 11.38, 4.73], [5.75, 2.46, 2.48], [9.63, 2.86, 3.7], [11.42, 0.44, 1.87], [5.46, 5.88, 0.92], [2.26, 10.9, 2.54], [8.01, 8.06, 11.11], [1.76, 7.4, 2.24], [10.97, 9.34, 0.19], [8.38, 11.72, 1.24], [6.81, 2.95, 6.36]]}}, "density": {"method": "The volume that VASP's r²SCAN+rVV10 gave after the learned potential's quench.", "known_error": "It was 4% from the measured density (root mean square) in 45 oxide glasses and dense films.", "g_per_cm3": 7.58}, "thermal_conductivity": {"method": "Calculated by the harmonic theory of Allen and Feldman, in r²SCAN+rVV10 without spin, by our plane-wave PAW DFT code. That relaxed the cell's atoms again at its volume, to 0.003 eV/Å, and found its force constants by perturbation theory, at 500 eV and Γ. They were interpolated to 4×4×4 wavevectors, with the long-ranged forces of the Born charges. A mode's diffusivity sums its couplings to the others by the heat flux, and we gave that sum's delta function a Gaussian's standard deviation of 0.75 meV, which is four spacings of the lower half of the modes. The modes have Bose–Einstein statistics, and the structure is frozen at every temperature. Anharmonicity, the long free paths of sound waves, any electrons' heat and a film's interfaces are left out.", "known_error": "It usually reads low, and it failed its check on films. For about 55 bulk oxide glasses at room temperature, it gave a median 0.8 of the measured value, and 0.65 to 1.1 for eight in ten. About a quarter of those were measured as diffusivities, which we multiplied by our own heat capacities. For 19 oxide and nitride films the median was 0.8 too, but that range was 0.5 to 1.6, and it predicted the changes between one laboratory's films no better than assuming none. In–Zn and In–Ga–Zn oxides read 0.45 to 0.75, and no oxide of Hf or Zr could be checked. Other temperatures are nearly unchecked, and the cold values can be much lower still, as Si₃N₄'s was at 100 K.", "at_300_k_w_per_m_k": 0.348, "along_x_y_and_z_at_300_k_w_per_m_k": [0.326, 0.386, 0.333], "by_temperature_w_per_m_k": {"100 K": 0.207, "150 K": 0.261, "200 K": 0.301, "250 K": 0.329, "300 K": 0.348, "400 K": 0.372, "500 K": 0.384, "600 K": 0.392}}, "dielectric_response": {"method": "Perturbation theory in r²SCAN+rVV10 by our DFT code, on a shifted 2×2×2 mesh, with the ions' part from the harmonic modes at Γ. One soft mode can dominate that part in a cell.", "known_error": "These weren't themselves checked against measurements. In 356 oxide cells both constants were a median 2% above those of a method in VASP, whose static constant erred by about 25% against measured oxides. That one was 1.6 to 1.8 times too high for five of nine films with much La or Zr, and only 0.4 to 0.6 of the four highest measured constants, those of Nb₂O₅, SrTa₂O₆, LaLuO₃ and a bismuth borate.", "electronic_dielectric_constant": 4.71, "static_dielectric_constant": 17.6, "mean_born_charges_e": {"Bi": 3.64, "Ga": 2.92, "O": -2.38, "Pb": 2.74}}, "run_times": ["r²SCAN+rVV10 relaxation, perturbation theory with a field and Allen–Feldman sums in our DFT code (99 atoms): 875 s on 16 vCPUs (AMD EPYC)."]}